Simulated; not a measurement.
{"pair": "Mo–Ru", "atomic_numbers": [42, 44], "series": ["Short-range repulsion between Mo and another atom", "Short-range repulsion between Ru and another atom"], "about": "The energy of two neutral atoms as they're pushed together, over that of the separate atoms in the same method. It sets how an ion scatters and slows in plasma etching, sputtering and implantation. Each value is that of the lowest electronic state found with the nuclei at rest. A real collision can be too fast to stay in that state, and can eject electrons, and in a solid the neighbours change the last few eV.", "method": "All-electron calculations in PySCF, spin-unrestricted, with scalar relativity (spin-free X2C), Gaussian nuclei, density fitting and no spin–orbit coupling. The basis is Dyall's uncontracted all-electron triple-zeta one, to which we added even-tempered diffuse functions, and d and f functions in its gaps. It has no counterpoise correction. Of the functionals, r²SCAN is the main one, and only ωB97M-V has a term for dispersion.", "search": "At each distance r²SCAN searched the spins and the numbers of filled σ, π, δ and φ orbitals, in the like double-zeta basis, with real orbitals and the symmetry C2v. It moved one electron at a time, tried the neighbouring distances' configurations and orbitals, and tried opposite spins on the two atoms. The other methods ranked up to twelve of its configurations within 2 eV of its lowest, in that basis. Its own lowest few and each of theirs were then run in the triple-zeta basis, where each method gives its lowest. They all start from r²SCAN's orbitals, so they can miss a state that it puts higher or lacks, as where Hartree–Fock would part the two spins further, or slide into another of the same symmetry. No solution's stability was tested, so one may be a saddle point, and too high. For each free atom, up to eight within 2 eV were run in every method. A d-block atom was also run from every high-spin filling of its s and d orbitals, and of their hybrids. Under about 100 eV, Hartree–Fock then made a like search of its own for the pair, and gives the lower of its two results. MP2 and CCSD(T) weren't run on that search's states.", "correlated_methods": "CCSD(T) is unrestricted MP2 in the triple-zeta basis, plus the difference between CCSD(T) and MP2 in the double-zeta one, without its highest empty orbitals. For the pair it's the lowest over the configurations that are lowest in r²SCAN, ωB97M-V or MP2. A run with an amplitude over 0.6 has broken down, and isn't counted, for the pair or for an atom. CCSD(T) also needs the same Hartree–Fock determinant in both bases. So under 100 eV it isn't given where a jump in the difference between their MP2 correlation energies suggests otherwise, as at about 0.2% of points. MP2 and CCSD(T) correlate the outer 30 of the 86 electrons, and are given only at distances where a gap still lies between those and the rest. In MP2 tests of four heavy pairs that freeze shallow shells, that raised the repulsion by up to 4% at 20 to 110 eV, and by up to 16% at a few eV.", "formulas": "ZBL, Kr–C and Molière aren't calculations of this pair. They're the general screened Coulomb formulas that simulators of sputtering and implantation use, with the last two on Firsov's screening length, as in SDTrimSP's manual (Mutzke et al., report IPP 2019-02).", "numerical_checks": "A sample of 89 pairs was searched again, about twice as widely. Atoms with open d shells are the hardest to search, and there is one such atom in 39 of those pairs, and two in 14. Of the sample's 1845 distances, the second search was over 0.05 eV lower at 5 (at worst by 0.08 eV, for Mg–La at 2.2 Å, or 4% of its energy of 2.11 eV), and the first at 4 (at worst by 0.12 eV, for Br–Zr at 2 Å, or 7.1% of its energy of -1.67 eV). At 24 test geometries of 12 pairs, a much finer grid, exact integrals on the same density, and dropping fewer nearly dependent functions each moved r²SCAN's repulsion by at most 0.004 eV, and at most 0.7%.", "lab_check": "This sort of pair hasn't been checked against measurements, which we have only for pairs of noble gases. Pairs of noble gases missed our check against 26 curves of 14 pairs, which were fitted to the scattering of fast beams between 1954 and 1974, and mostly come from one review (Leonas, Sov. Phys. Usp. 15, 266 (1973)). At the middles of those curves, from 0.4 to 78 eV, r²SCAN's closest approach is off by a mean 5.4% (the mark was 5%, the signed mean is +3.7% and the worst 13%), CCSD(T)'s by 5.4% and the ZBL formula's by 9.7%. In its changes between pairs, of a mean 0.61 Å, r²SCAN is off by 21% (the mark was a third), with the right sign in 219 of the 222 over 0.1 Å.", "doubts": ["Some of these results are doubtful; see the notes after them."], "free_atoms_in_r²SCAN": {"Mo": {"spin": 6, "highest_filled_level_eV": -4.82}, "Ru": {"spin": 4, "highest_filled_level_eV": -4.29}}, "energies_eV": [{"distance_Å": 0.3, "r²SCAN": 10916.3, "LDA": 10888.3, "PBE0": 10909.3, "ωB97M-V": 10914.9, "Hartree–Fock": 10930.4, "ZBL": 11226.3, "Kr–C": 10678.6, "Molière": 11347.2}, {"distance_Å": 0.35, "r²SCAN": 7467.5, "LDA": 7444.0, "PBE0": 7462.3, "ωB97M-V": 7466.9, "Hartree–Fock": 7483.0, "ZBL": 7515.6, "Kr–C": 7139.7, "Molière": 7938.0}, {"distance_Å": 0.4, "r²SCAN": 5237.3, "LDA": 5217.7, "PBE0": 5233.2, "ωB97M-V": 5236.2, "Hartree–Fock": 5250.0, "ZBL": 5207.9, "Kr–C": 4929.1, "Molière": 5726.3}, {"distance_Å": 0.45, "r²SCAN": 3679.3, "LDA": 3663.7, "PBE0": 3676.3, "ωB97M-V": 3678.1, "Hartree–Fock": 3690.0, "MP2": 3682.1, "CCSD(T)": 3683.5, "ZBL": 3709.7, "Kr–C": 3492.3, "Molière": 4222.1}, {"distance_Å": 0.5, "r²SCAN": 2667.8, "LDA": 2655.1, "PBE0": 2665.3, "ωB97M-V": 2666.6, "Hartree–Fock": 2675.0, "MP2": 2668.5, "CCSD(T)": 2669.6, "ZBL": 2702.4, "Kr–C": 2528.0, "Molière": 3163.4}, {"distance_Å": 0.6, "r²SCAN": 1512.8, "LDA": 1503.3, "PBE0": 1511.1, "ωB97M-V": 1512.0, "Hartree–Fock": 1518.9, "MP2": 1513.5, "CCSD(T)": 1514.6, "ZBL": 1511.1, "Kr–C": 1394.9, "Molière": 1837.3}, {"distance_Å": 0.7, "r²SCAN": 896.9, "LDA": 889.2, "PBE0": 895.6, "ωB97M-V": 896.2, "Hartree–Fock": 902.6, "MP2": 897.5, "CCSD(T)": 898.6, "ZBL": 890.5, "Kr–C": 811.4, "Molière": 1101.2}, {"distance_Å": 0.8, "r²SCAN": 526.3, "LDA": 519.9, "PBE0": 525.1, "ωB97M-V": 525.5, "Hartree–Fock": 531.8, "MP2": 525.8, "CCSD(T)": 527.1, "ZBL": 545.7, "Kr–C": 490.7, "Molière": 674.5}, {"distance_Å": 0.9, "r²SCAN": 306.1, "LDA": 301.0, "PBE0": 305.2, "ωB97M-V": 305.4, "Hartree–Fock": 311.0, "MP2": 304.9, "CCSD(T)": 306.3, "ZBL": 344.8, "Kr–C": 305.3, "Molière": 419.8}, {"distance_Å": 1.0, "r²SCAN": 179.9, "LDA": 175.7, "PBE0": 179.3, "ωB97M-V": 179.3, "Hartree–Fock": 184.6, "MP2": 178.1, "CCSD(T)": 179.8, "ZBL": 223.5, "Kr–C": 194.1, "Molière": 264.6}, {"distance_Å": 1.1, "r²SCAN": 106.5, "LDA": 102.7, "PBE0": 106.2, "ωB97M-V": 106.1, "Hartree–Fock": 111.6, "MP2": 104.7, "CCSD(T)": 106.5, "ZBL": 148.1, "Kr–C": 125.3, "Molière": 168.5}, {"distance_Å": 1.2, "r²SCAN": 62.37, "LDA": 58.68, "PBE0": 62.1, "ωB97M-V": 61.91, "Hartree–Fock": 67.91, "MP2": 59.96, "CCSD(T)": 62.06, "ZBL": 100.0, "Kr–C": 81.97, "Molière": 108.2}, {"distance_Å": 1.3, "r²SCAN": 35.36, "LDA": 31.67, "PBE0": 35.21, "ωB97M-V": 35.09, "Hartree–Fock": 41.32, "MP2": 32.41, "CCSD(T)": 34.97, "ZBL": 68.81, "Kr–C": 54.12, "Molière": 69.94}, {"distance_Å": 1.4, "r²SCAN": 18.8, "LDA": 15.1, "PBE0": 18.63, "ωB97M-V": 18.58, "Hartree–Fock": 24.99, "MP2": 15.43, "CCSD(T)": 18.4, "ZBL": 48.11, "Kr–C": 36.01, "Molière": 45.49}, {"distance_Å": 1.5, "r²SCAN": 8.754, "LDA": 5.1, "PBE0": 8.716, "ωB97M-V": 8.645, "Hartree–Fock": 15.38, "MP2": 5.094, "CCSD(T)": 8.262, "ZBL": 34.14, "Kr–C": 24.11, "Molière": 29.74}, {"distance_Å": 1.6, "r²SCAN": 2.905, "LDA": -0.717, "PBE0": 2.991, "ωB97M-V": 2.922, "Hartree–Fock": 9.947, "MP2": -0.761, "CCSD(T)": 2.352, "ZBL": 24.55, "Kr–C": 16.23, "Molière": 19.53}, {"distance_Å": 1.8, "r²SCAN": -1.942, "LDA": -5.479, "PBE0": -1.65, "ωB97M-V": -1.687, "Hartree–Fock": 5.375, "MP2": -5.95, "CCSD(T)": -2.513, "ZBL": 13.16, "Kr–C": 7.443, "Molière": 8.514}, {"distance_Å": 2.0, "r²SCAN": -2.623, "LDA": -6.031, "PBE0": -2.213, "ωB97M-V": -2.205, "Hartree–Fock": 3.244, "MP2": -1.73, "CCSD(T)": -3.218, "ZBL": 7.339, "Kr–C": 3.46, "Molière": 3.759}], "closest_approach": {"about": "The turning point of a head-on collision with that energy in the centre-of-mass frame, by interpolating each method's energies.", "values": [{"energy_eV": 1, "distance_Å": {"r²SCAN": 1.65, "LDA": 1.563, "PBE0": 1.654, "ωB97M-V": 1.652, "MP2": 1.563, "CCSD(T)": 1.635, "ZBL": 2.759, "Kr–C": 2.33, "Molière": 2.329}, "formulas'_errors_in_%_of_r²SCAN's_distance": {"ZBL": 67.2, "Kr–C": 41.2, "Molière": 41.2}, "of_the_methods_but_Hartree–Fock": {"spread_in_%_of_r²SCAN's_distance": 5.5, "against_ZBL": "all stop the atoms closer together"}}, {"energy_eV": 3, "distance_Å": {"r²SCAN": 1.598, "LDA": 1.53, "PBE0": 1.6, "ωB97M-V": 1.598, "MP2": 1.529, "CCSD(T)": 1.585, "ZBL": 2.328, "Kr–C": 2.038, "Molière": 2.056}, "formulas'_errors_in_%_of_r²SCAN's_distance": {"ZBL": 45.7, "Kr–C": 27.5, "Molière": 28.7}, "of_the_methods_but_Hartree–Fock": {"spread_in_%_of_r²SCAN's_distance": 4.4, "against_ZBL": "all stop the atoms closer together"}}, {"energy_eV": 10, "distance_Å": {"r²SCAN": 1.484, "LDA": 1.444, "PBE0": 1.484, "ωB97M-V": 1.483, "Hartree–Fock": 1.599, "MP2": 1.446, "CCSD(T)": 1.479, "ZBL": 1.893, "Kr–C": 1.724, "Molière": 1.761}, "formulas'_errors_in_%_of_r²SCAN's_distance": {"ZBL": 27.5, "Kr–C": 16.1, "Molière": 18.6}, "of_the_methods_but_Hartree–Fock": {"spread_in_%_of_r²SCAN's_distance": 2.7, "against_ZBL": "all stop the atoms closer together"}}, {"energy_eV": 30, "distance_Å": {"r²SCAN": 1.327, "LDA": 1.308, "PBE0": 1.326, "ωB97M-V": 1.326, "Hartree–Fock": 1.363, "MP2": 1.312, "CCSD(T)": 1.325, "ZBL": 1.539, "Kr–C": 1.445, "Molière": 1.498}, "formulas'_errors_in_%_of_r²SCAN's_distance": {"ZBL": 15.9, "Kr–C": 8.9, "Molière": 12.9}, "of_the_methods_but_Hartree–Fock": {"spread_in_%_of_r²SCAN's_distance": 1.4, "against_ZBL": "all stop the atoms closer together"}}, {"energy_eV": 100, "distance_Å": {"r²SCAN": 1.112, "LDA": 1.105, "PBE0": 1.111, "ωB97M-V": 1.111, "Hartree–Fock": 1.122, "MP2": 1.108, "CCSD(T)": 1.112, "ZBL": 1.2, "Kr–C": 1.153, "Molière": 1.218}, "formulas'_errors_in_%_of_r²SCAN's_distance": {"ZBL": 7.9, "Kr–C": 3.7, "Molière": 9.5}, "of_the_methods_but_Hartree–Fock": {"spread_in_%_of_r²SCAN's_distance": 0.6, "against_ZBL": "all stop the atoms closer together"}}, {"energy_eV": 300, "distance_Å": {"r²SCAN": 0.904, "LDA": 0.901, "PBE0": 0.903, "ωB97M-V": 0.903, "Hartree–Fock": 0.907, "MP2": 0.903, "CCSD(T)": 0.904, "ZBL": 0.932, "Kr–C": 0.904, "Molière": 0.973}, "formulas'_errors_in_%_of_r²SCAN's_distance": {"ZBL": 3.1, "Kr–C": 0.0, "Molière": 7.6}, "of_the_methods_but_Hartree–Fock": {"spread_in_%_of_r²SCAN's_distance": 0.4, "against_ZBL": "all stop the atoms closer together"}}, {"energy_eV": 1000, "distance_Å": {"r²SCAN": 0.679, "LDA": 0.678, "PBE0": 0.679, "ωB97M-V": 0.679, "Hartree–Fock": 0.68, "MP2": 0.679, "CCSD(T)": 0.679, "ZBL": 0.677, "Kr–C": 0.66, "Molière": 0.719}, "formulas'_errors_in_%_of_r²SCAN's_distance": {"ZBL": -0.3, "Kr–C": -2.8, "Molière": 5.9}, "of_the_methods_but_Hartree–Fock": {"spread_in_%_of_r²SCAN's_distance": 0.3, "against_ZBL": "all stop the atoms farther apart"}}, {"energy_eV": 3000, "distance_Å": {"r²SCAN": 0.4812, "LDA": 0.4805, "PBE0": 0.4811, "ωB97M-V": 0.4812, "Hartree–Fock": 0.4817, "MP2": 0.4813, "CCSD(T)": 0.4813, "ZBL": 0.4832, "Kr–C": 0.4731, "Molière": 0.509}, "formulas'_errors_in_%_of_r²SCAN's_distance": {"ZBL": 0.4, "Kr–C": -1.7, "Molière": 5.9}, "of_the_methods_but_Hartree–Fock": {"spread_in_%_of_r²SCAN's_distance": 0.2, "against_ZBL": "all stop the atoms closer together"}}]}, "momentum_transfer_cross_section": {"about": "The classical scattering integral of 1 − cos θ over the impact area, at that energy in the centre-of-mass frame, by our own quadrature. A calculated curve counts only where it's positive, so the pair's attraction is left out. The nuclear stopping is the energy that the moving atom loses to one at rest, integrated over the impact area, and so is that area times half its loss in a head-on collision. It's for the elements' mean masses, and leaves out electronic stopping.", "values": [{"energy_eV": 100, "area_Å²": {"r²SCAN": 4.39, "LDA": 4.33, "PBE0": 4.38, "ωB97M-V": 4.38, "MP2": 4.35, "CCSD(T)": 4.38, "ZBL": 5.25, "Kr–C": 4.79, "Molière": 5.28}, "formulas'_errors_in_%_of_r²SCAN's_area": {"ZBL": 19.7, "Kr–C": 9.3, "Molière": 20.3}, "nuclear_stopping": {"Mo on Ru": {"energy_in_the_laboratory_eV": 195, "eV_Å²": {"r²SCAN": 427.0, "ZBL": 511.0}}, "Ru on Mo": {"energy_in_the_laboratory_eV": 205, "eV_Å²": {"r²SCAN": 450.0, "ZBL": 538.0}}}}, {"energy_eV": 300, "area_Å²": {"r²SCAN": 2.97, "LDA": 2.95, "PBE0": 2.97, "ωB97M-V": 2.97, "MP2": 2.97, "CCSD(T)": 2.97, "ZBL": 3.23, "Kr–C": 3.03, "Molière": 3.46}, "formulas'_errors_in_%_of_r²SCAN's_area": {"ZBL": 8.7, "Kr–C": 2.0, "Molière": 16.5}, "nuclear_stopping": {"Mo on Ru": {"energy_in_the_laboratory_eV": 585, "eV_Å²": {"r²SCAN": 869.0, "ZBL": 944.0}}, "Ru on Mo": {"energy_in_the_laboratory_eV": 616, "eV_Å²": {"r²SCAN": 915.0, "ZBL": 995.0}}}}, {"energy_eV": 1000, "area_Å²": {"r²SCAN": 1.76, "LDA": 1.76, "PBE0": 1.76, "ωB97M-V": 1.76, "MP2": 1.76, "CCSD(T)": 1.76, "ZBL": 1.77, "Kr–C": 1.68, "Molière": 1.98}, "formulas'_errors_in_%_of_r²SCAN's_area": {"ZBL": 0.5, "Kr–C": -4.6, "Molière": 12.6}, "nuclear_stopping": {"Mo on Ru": {"energy_in_the_laboratory_eV": 1949, "eV_Å²": {"r²SCAN": 1720.0, "ZBL": 1720.0}}, "Ru on Mo": {"energy_in_the_laboratory_eV": 2053, "eV_Å²": {"r²SCAN": 1810.0, "ZBL": 1820.0}}}}, {"energy_eV": 3000, "area_Å²": {"r²SCAN": 0.942, "LDA": 0.94, "PBE0": 0.942, "ωB97M-V": 0.942, "MP2": 0.943, "CCSD(T)": 0.943, "ZBL": 0.938, "Kr–C": 0.897, "Molière": 1.06}, "formulas'_errors_in_%_of_r²SCAN's_area": {"ZBL": -0.4, "Kr–C": -4.8, "Molière": 12.4}, "nuclear_stopping": {"Mo on Ru": {"energy_in_the_laboratory_eV": 5848, "eV_Å²": {"r²SCAN": 2750.0, "ZBL": 2740.0}}, "Ru on Mo": {"energy_in_the_laboratory_eV": 6160, "eV_Å²": {"r²SCAN": 2900.0, "ZBL": 2890.0}}}}]}, "electronic_states": {"about": "In r²SCAN. The screening is the energy as a share of the bare nuclei's repulsion. The spin is the excess of electrons with one spin over those with the other, or 2S. Where S² is well over S(S + 1), the determinant mixes several spin states, and its spin needn't be the true ground state's. Other methods' spins are given where their lowest configuration's differs. A dipole is positive if the second atom's end is. The next configuration's energy is over the lowest's, and is given only where one that was run lies within 1 eV. It has to differ in its numbers of σ, π, δ or φ electrons, or of doubly filled orbitals.", "values": [{"distance_Å": 0.3, "screening": 0.123, "electrons": "32 σ, 38 π, 12 δ, 4 φ", "spin": 2, "S²": 2.01, "highest_filled_level_eV": -4.88, "dipole_D": 0.76, "starts_tried": 14}, {"distance_Å": 0.35, "screening": 0.0982, "electrons": "32 σ, 38 π, 12 δ, 4 φ", "spin": 2, "S²": 2.01, "highest_filled_level_eV": -3.56, "dipole_D": 0.51, "next_configuration_eV": 0.8, "starts_tried": 16}, {"distance_Å": 0.4, "screening": 0.0787, "electrons": "34 σ, 36 π, 12 δ, 4 φ", "spin": 2, "S²": 2.33, "highest_filled_level_eV": -2.57, "dipole_D": 0.18, "spin_in_other_methods": {"LDA": 0, "Hartree–Fock": 4}, "next_configuration_eV": 0.14, "starts_tried": 25}, {"distance_Å": 0.45, "screening": 0.0622, "electrons": "36 σ, 36 π, 12 δ, 2 φ", "spin": 0, "S²": 1.0, "highest_filled_level_eV": -3.75, "dipole_D": -0.92, "spin_in_other_methods": {"LDA": 2, "PBE0": 2, "ωB97M-V": 2, "Hartree–Fock": 2, "MP2": 2, "CCSD(T)": 2}, "next_configuration_eV": 0.3, "starts_tried": 32}, {"distance_Å": 0.5, "screening": 0.0501, "electrons": "36 σ, 38 π, 12 δ", "spin": 0, "S²": 1.29, "highest_filled_level_eV": -4.6, "dipole_D": -1.17, "spin_in_other_methods": {"PBE0": 2, "ωB97M-V": 2, "MP2": 2, "CCSD(T)": 2}, "next_configuration_eV": 0.36, "starts_tried": 34}, {"distance_Å": 0.6, "screening": 0.0341, "electrons": "36 σ, 38 π, 12 δ", "spin": 4, "S²": 6.0, "highest_filled_level_eV": -3.83, "dipole_D": 0.04, "spin_in_other_methods": {"LDA": 2}, "next_configuration_eV": 0.04, "starts_tried": 27}, {"distance_Å": 0.7, "screening": 0.0236, "electrons": "36 σ, 38 π, 12 δ", "spin": 4, "S²": 6.0, "highest_filled_level_eV": -3.94, "dipole_D": 0.0, "spin_in_other_methods": {"LDA": 2}, "next_configuration_eV": 0.14, "starts_tried": 24}, {"distance_Å": 0.8, "screening": 0.0158, "electrons": "36 σ, 38 π, 12 δ", "spin": 2, "S²": 2.03, "highest_filled_level_eV": -4.25, "dipole_D": -1.65, "spin_in_other_methods": {"Hartree–Fock": 4}, "next_configuration_eV": 0.74, "starts_tried": 17}, {"distance_Å": 0.9, "screening": 0.0104, "electrons": "36 σ, 38 π, 12 δ", "spin": 2, "S²": 2.03, "highest_filled_level_eV": -4.12, "dipole_D": -1.7, "next_configuration_eV": 0.55, "starts_tried": 17}, {"distance_Å": 1.0, "screening": 0.00676, "electrons": "36 σ, 38 π, 12 δ", "spin": 2, "S²": 2.03, "highest_filled_level_eV": -4.13, "dipole_D": -1.67, "spin_in_other_methods": {"Hartree–Fock": 4}, "next_configuration_eV": 0.27, "starts_tried": 22}, {"distance_Å": 1.1, "screening": 0.0044, "electrons": "36 σ, 37 π, 13 δ", "spin": 0, "S²": 1.03, "highest_filled_level_eV": -3.65, "dipole_D": -1.39, "spin_in_other_methods": {"LDA": 2, "PBE0": 2, "ωB97M-V": 2, "Hartree–Fock": 4, "MP2": 2, "CCSD(T)": 2}, "next_configuration_eV": 0.09, "starts_tried": 21}, {"distance_Å": 1.2, "screening": 0.00281, "electrons": "37 σ, 36 π, 13 δ", "spin": 2, "S²": 2.01, "highest_filled_level_eV": -3.49, "dipole_D": -0.81, "next_configuration_eV": 0.14, "starts_tried": 37}, {"distance_Å": 1.3, "screening": 0.00173, "electrons": "37 σ, 36 π, 13 δ", "spin": 2, "S²": 2.01, "highest_filled_level_eV": -3.3, "dipole_D": -1.03, "next_configuration_eV": 0.15, "starts_tried": 36}, {"distance_Å": 1.4, "screening": 0.000989, "electrons": "36 σ, 36 π, 14 δ", "spin": 2, "S²": 2.09, "highest_filled_level_eV": -3.05, "dipole_D": -1.05, "next_configuration_eV": 0.29, "starts_tried": 32}, {"distance_Å": 1.5, "screening": 0.000493, "electrons": "36 σ, 36 π, 14 δ", "spin": 2, "S²": 2.29, "highest_filled_level_eV": -3.02, "dipole_D": -0.62, "next_configuration_eV": 0.53, "starts_tried": 33}, {"distance_Å": 1.6, "screening": 0.000175, "electrons": "36 σ, 36 π, 14 δ", "spin": 2, "S²": 2.22, "highest_filled_level_eV": -3.26, "dipole_D": -0.61, "spin_in_other_methods": {"MP2": 0}, "next_configuration_eV": 0.66, "starts_tried": 31}, {"distance_Å": 1.8, "screening": -0.000131, "electrons": "36 σ, 36 π, 14 δ", "spin": 2, "S²": 2.17, "highest_filled_level_eV": -3.61, "dipole_D": -0.59, "spin_in_other_methods": {"MP2": 0}, "next_configuration_eV": 0.65, "starts_tried": 31}, {"distance_Å": 2.0, "screening": -0.000197, "electrons": "36 σ, 36 π, 14 δ", "spin": 2, "S²": 2.3, "highest_filled_level_eV": -3.73, "dipole_D": -0.68, "next_configuration_eV": 0.56, "starts_tried": 34}]}, "convergence_with_the_basis": [{"distance_Å": 0.5, "r²SCAN_eV": {"double_zeta": 2684.9, "triple_zeta": 2667.8, "quadruple_zeta": 2661.6}, "triple_over_quadruple_in_%": 0.2}, {"distance_Å": 0.9, "r²SCAN_eV": {"double_zeta": 308.0, "triple_zeta": 306.1, "quadruple_zeta": 304.3}, "triple_over_quadruple_in_%": 0.6}, {"distance_Å": 1.3, "r²SCAN_eV": {"double_zeta": 36.23, "triple_zeta": 35.36, "quadruple_zeta": 35.02}, "triple_over_quadruple_in_%": 1.0}, {"distance_Å": 1.6, "r²SCAN_eV": {"double_zeta": 3.244, "triple_zeta": 2.905, "quadruple_zeta": 2.847}, "triple_over_quadruple_in_%": 2.0}], "against_VASP": {"about": "How close VASP's PAW files can come. These are other runs than those above: r²SCAN without spin and with Fermi smearing of 0.3 eV, for the pair and its atoms, so that both codes treat spin and occupations alike. The values are free energies. VASP had its PBE-made files, a cubic box of 11 Å and the stated cutoff. Its error is against PySCF with all electrons, and includes those of its frozen cores, its overlapping spheres, its cutoff and its box, and that of PySCF's basis. The box's reached 3.5% in tests with Cs, at 3 eV. VASP's error is given as a percentage only where the all-electron repulsion is over 3 eV. A null is a run that didn't converge or finish, as VASP's may not where its spheres overlap far.", "values": [{"distance_Å": 1.0, "all_electrons_eV": 174.4, "VASP_eV": {"Mo and Ru at 400 eV": 39.44, "Mo_pv and Ru_pv at 400 eV": 163.0, "Mo_sv_GW and Ru_sv_GW at 900 eV": 195.6}, "error_in_%": {"Mo and Ru at 400 eV": -77.4, "Mo_pv and Ru_pv at 400 eV": -6.5, "Mo_sv_GW and Ru_sv_GW at 900 eV": 12.1}}, {"distance_Å": 1.1, "all_electrons_eV": 100.8, "VASP_eV": {"Mo and Ru at 400 eV": 17.98, "Mo_pv and Ru_pv at 400 eV": 94.32, "Mo_sv_GW and Ru_sv_GW at 900 eV": 110.5}, "error_in_%": {"Mo and Ru at 400 eV": -82.2, "Mo_pv and Ru_pv at 400 eV": -6.4, "Mo_sv_GW and Ru_sv_GW at 900 eV": 9.7}}, {"distance_Å": 1.2, "all_electrons_eV": 56.67, "VASP_eV": {"Mo and Ru at 400 eV": 5.908, "Mo_pv and Ru_pv at 400 eV": 51.74, "Mo_sv_GW and Ru_sv_GW at 900 eV": 60.8}, "error_in_%": {"Mo and Ru at 400 eV": -89.6, "Mo_pv and Ru_pv at 400 eV": -8.7, "Mo_sv_GW and Ru_sv_GW at 900 eV": 7.3}}, {"distance_Å": 1.3, "all_electrons_eV": 29.74, "VASP_eV": {"Mo and Ru at 400 eV": -0.28, "Mo_pv and Ru_pv at 400 eV": 26.7, "Mo_sv_GW and Ru_sv_GW at 900 eV": 31.55}, "error_in_%": {"Mo and Ru at 400 eV": -100.9, "Mo_pv and Ru_pv at 400 eV": -10.2, "Mo_sv_GW and Ru_sv_GW at 900 eV": 6.1}}, {"distance_Å": 1.4, "all_electrons_eV": 13.28, "VASP_eV": {"Mo and Ru at 400 eV": -3.684, "Mo_pv and Ru_pv at 400 eV": 12.04, "Mo_sv_GW and Ru_sv_GW at 900 eV": 14.03}, "error_in_%": {"Mo and Ru at 400 eV": -127.7, "Mo_pv and Ru_pv at 400 eV": -9.4, "Mo_sv_GW and Ru_sv_GW at 900 eV": 5.6}}, {"distance_Å": 1.5, "all_electrons_eV": 3.385, "VASP_eV": {"Mo and Ru at 400 eV": -6.051, "Mo_pv and Ru_pv at 400 eV": 3.301, "Mo_sv_GW and Ru_sv_GW at 900 eV": 3.644}, "error_in_%": {"Mo and Ru at 400 eV": -278.7, "Mo_pv and Ru_pv at 400 eV": -2.5, "Mo_sv_GW and Ru_sv_GW at 900 eV": 7.6}}, {"distance_Å": 1.6, "all_electrons_eV": -2.373, "VASP_eV": {"Mo and Ru at 400 eV": -7.549, "Mo_pv and Ru_pv at 400 eV": -1.937, "Mo_sv_GW and Ru_sv_GW at 900 eV": -2.297}}, {"distance_Å": 1.8, "all_electrons_eV": -7.097, "VASP_eV": {"Mo and Ru at 400 eV": -8.575, "Mo_pv and Ru_pv at 400 eV": -6.652, "Mo_sv_GW and Ru_sv_GW at 900 eV": -7.082}}, {"distance_Å": 2.0, "all_electrons_eV": -7.67, "VASP_eV": {"Mo and Ru at 400 eV": -8.091, "Mo_pv and Ru_pv at 400 eV": -7.514, "Mo_sv_GW and Ru_sv_GW at 900 eV": -7.662}}, {"distance_Å": 2.2, "all_electrons_eV": -6.806, "VASP_eV": {"Mo and Ru at 400 eV": -6.919, "Mo_pv and Ru_pv at 400 eV": -6.785, "Mo_sv_GW and Ru_sv_GW at 900 eV": -6.802}}]}, "notes_on_the_results": {"doubts": ["At 1.1, 1.4, 1.5, 1.6, 1.8, 2 Å a coupled-cluster amplitude is over 0.25, so one determinant describes the pair poorly, and MP2 and CCSD(T) are less sure there.", "At 1.4, 1.5, 1.6, 1.8 Å MP2 is over 1.5 eV and over 10% from CCSD(T), so its second order isn't enough there."]}, "run_times": ["a free atom's levels in PySCF, in r²SCAN and then Hartree–Fock, to choose its frozen core, 2 runs (1 atoms): 10 to 31 s each on 16 vCPUs (AMD EPYC).", "all-electron runs of a free atom in PySCF: a search of its configurations in r²SCAN, and then LDA, PBE0, ωB97M-V, Hartree–Fock, MP2 and CCSD(T), 2 runs (1 atoms): 129 to 209 s each on 16 vCPUs (AMD EPYC).", "all-electron runs of the pair at each distance in PySCF: a search of its configurations in r²SCAN, and then LDA, PBE0, ωB97M-V, Hartree–Fock, MP2 and CCSD(T) (2 atoms): 14,136 s on 32 vCPUs (Intel Xeon).", "a search of the pair's configurations, in all-electron Hartree–Fock in PySCF (2 atoms): 4,871 s on 16 vCPUs (Intel Xeon).", "all-electron runs of a free atom in PySCF, from each high-spin filling of its s and d orbitals: r²SCAN, LDA, PBE0, ωB97M-V, Hartree–Fock, MP2 and CCSD(T), 2 runs (1 atoms): 227 to 512 s each on 16 vCPUs (AMD EPYC).", "all-electron r²SCAN single points without spin in PySCF, of the pair and its atoms (2 atoms): 166 s on 16 vCPUs (AMD EPYC)."]}